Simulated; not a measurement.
{"formula": "RbCuH2", "space_group": "Fd-3m", "property": "effective masses", "method": {"name": "r²SCAN without spin–orbit coupling or phonons, as the bare bands' conductivity masses, averaged over each edge's carriers at 300 K", "program": "The DFT code and BoltzTraP2 26.3.1", "known_error": "In our tests against HSE06 with spin–orbit coupling, r²SCAN's mean masses were 8% off for the electrons of 12 semiconductors and 13% off for the holes of nine, which were mostly too light."}, "notes": ["The distance to the next band is the least at one k-point, among the states within 0.1 eV of the edge.", "Spin–orbit coupling splits a degenerate valence top, and in our tests on nine cubic crystals made the holes' density-of-states mass 1.8 times lighter.", "Coordinates of k are in the reciprocal axes of the conventional cell.", "The remaining notes are on the crystal's structure and ground state.", "The gap in r²SCAN is typically 20 to 30% too narrow, by our tests."], "caution": "Some of these results are doubtful; see the notes after them.", "values": {"electron_mass_mₑ": 0.26, "electron_density_of_states_mass_mₑ": 0.25, "effective_density_of_conduction_states_at_300_K_per_cm3": 3.1e+18, "conduction_bottom_at": "Γ", "distance_to_the_next_conduction_band_eV": 1.35, "hole_mass_mₑ": 2.0, "hole_density_of_states_mass_mₑ": 3.6, "effective_density_of_valence_states_at_300_K_per_cm3": 1.7e+20, "valence_top_at": "Γ", "distance_to_the_next_valence_band_eV": 0.0}, "structure": {"origin_choice": 2, "cell": {"a": 7.762}, "sites": [["Rb", "8a", 0.125, 0.125, 0.125], ["Cu", "8b", 0.375, 0.375, 0.375], ["H", "16d", 0.5, 0.5, 0.5]], "relaxed_in": "r²SCAN", "starting_structure": "a calculated one, made by putting other elements into a structure from the Materials Project or the Crystallography Open Database and relaxing it with the learned potential PET-OMat"}, "ground_state": {"method": "r²SCAN", "program": "dft", "energy_above_hull_meV_per_atom": 58, "magnetic_order": "none"}, "notes_on_the_results": {"notes": ["Three bands meet at the valence top, to within 5 meV.", "HSE06 puts the conduction bottom near k = (0.65, 0, 0), so the electrons' masses may differ from these.", "The remaining notes are on the crystal's structure and ground state.", "The crystal's relaxation began in space group P4_12_12 with 16 atoms in the primitive cell, and ended within 0.03 Å of the higher symmetry of space group Fd-3m.", "The crystal lies 58 meV per atom above another structure of this formula, one built by analogy with a form of Rb₂LiCuH₄, in space group Fddd."]}, "run_times": {"this_property": ["r²SCAN single point with band energies, 4 runs (8 atoms, 5×5×5 k-mesh): from 6 s (bands at 22 k-points) to 9 s (bands at 91 k-points) on 4 vCPUs (Intel Xeon), summing to 29 s.", "r²SCAN single point with band energies, 2 runs (8 atoms, 5×5×5 k-mesh, bands at 320 k-points): 6 to 7 s each on 16 vCPUs (Intel Xeon).", "BoltzTraP2, band interpolation and Boltzmann transport (8 atoms, 4 bands, 175 irreducible k-points): 12 s on 4 vCPUs (AMD EPYC).", "Together these used 6.2 vCPU-minutes."]}}